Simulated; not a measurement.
{"material": "amorphous Hf₀.₉Ba₀.₁O₁.₉ on Si", "family": "amorphous insulators on silicon, germanium and other cubic channels", "design": {"channel": "Si", "host": "Hf", "guest": "Ba", "share": 0.1, "nitrogen": 0}, "what": "one periodic stack of amorphous Hf₀.₉Ba₀.₁O₁.₉ and Si(001), with two interfaces", "formula": "Ba4Hf34O88Si88", "method": "A stack is periodic, with two abrupt interfaces on Si(001), and has no native oxide, interlayer, hydrogen or fixed charge. The insulator has just enough extra anions to take the electrons of the faces' cut bonds. The insulator was melted and quenched between the faces by the learned potential PET-MAD, with every mass set to 25 u, under restraints that keep the channel whole, its back bonds free of anions, the anions apart and the film unpolarised. Then r²SCAN relaxed it for up to about eight steps at one k-point, with the channel's inner planes held, and lined up the two sides by the potentials at their atoms. The insulator's edges are medians over 6 cells of the glass alone, which PET-MAD quenched and r²SCAN relaxed. They are from PBE0 with 1/ε∞ of exact exchange, in one snapshot of PET-MAD's zero-point and 300 K vibrations. The channel's edges are HSE06's at r²SCAN's lattice, with the valence edge raised as spin–orbit coupling raises r²SCAN's. The code is our DFT code, but for the channel's lattice and spin–orbit shift and the glass's ε∞, which are VASP's.", "check_against_measurements": {"summary": "This method failed its check, against internal photoemission from one group on 12 channels and photoemission from seven groups on silicon. Between channels, a change in the insulator's conduction edge over the channel's valence edge was 0.68 eV off (root mean square), where 0.5 was allowed and predicting no change gives 0.70. A change of insulator was 0.69 eV off for electrons, against 0.64, and 0.87 for holes, against 0.92. Without silica, both were about twice as far off as predicting no change. Against internal photoemission, the conduction edges of insulators other than silica lay 0.5 eV too low on silicon, on average, and 0.5 eV too high on germanium. Barriers for holes were 0.7 eV too high on average, and Al₂O₃'s and HfO₂'s on silicon 0.9 to 2.3 eV too high. Nine of the alloy channels weren't compared, SiGe among them. The channel's gap, which the barrier for electrons subtracts, is unchecked, as are the density, the permittivity and the bonds.", "properties": {}}, "caveats": ["The potential feels no long-range field, and it sets where the ions near the interface end up, and so the interface's dipole. Melting eight pairs again in r²SCAN moved their mean barriers by up to 0.7 eV, and the standard errors leave that out.", "A stack has a gap if r²SCAN gives it over 0.3 eV at its one k-point. The others are averaged in, and the mean is unsound if they are the majority.", "By our own rule, a cell is partly crystallised if its cations' strongest Bragg peak is over half a perfect crystal's. Glassy ones have 0.15 to 0.4 of it, and some lie between.", "The hybrid's gaps of these glasses can miss those of real films by about 2 eV either way. Silica's is 9.9 eV against a measured 8.9 (Afanas'ev and Stesmans, 2000)."], "against_photoemission": "This very pair wasn't compared. In the check's HfO₂ on Si, the insulator's conduction edge over the channel's valence edge is 0.65 eV below the median of 3 series of measurements (whose values span 0.1 eV), and the barrier for holes is 1.12 eV above the median of 6 series of measurements (whose values span 0.6 eV). In the check's Hf₀.₉Si₀.₁O₂ on Si, the insulator's conduction edge over the channel's valence edge is 0.25 eV below one group's measured value, and the barrier for holes is 0.63 eV above one group's measured value. This design may miss by another amount.", "this_stack": {"electron_barrier_ev": 2.07, "hole_barrier_ev": 2.869, "r2scan_gap_at_one_k_point_ev": 1.273}, "mean_of_all_stacks": {"electron_barrier_ev": 1.687, "hole_barrier_ev": 3.251, "percent_with_a_gap": 100.0}, "partly_crystallised": false, "strongest_bragg_peak_of_the_cations": 0.274, "mean_atom_of_the_channel_faces": {"bonds_to_insulator_anions": 2.0, "bonds_to_insulator_cations": 0.0, "bonds_along_the_face": 0.0, "share_with_under_four_bonds": 0.0}, "largest_force_left_ev_angstrom": 0.104, "quench_ps": 13.8, "structure_from_learned_potential": {"lattice_angstrom": [[10.88, 0.0, 0.0], [0.0, 10.88, 0.0], [0.0, 0.0, 30.904]], "sites_fractional": [["Si", 0.018, 0.0252, 0.4355], ["Si", 0.2282, 0.2247, 0.4425], ["Si", 0.9696, 0.4829, 0.4417], ["Si", 0.2717, 0.782, 0.4455], ["Si", 0.4845, 0.984, 0.4424], ["Si", 0.7859, 0.2635, 0.4289], ["Si", 0.5305, 0.5043, 0.4419], ["Si", 0.7143, 0.7325, 0.443], ["Si", 0.1259, 0.3787, 0.4009], ["Si", 0.3743, 0.1249, 0.3979], ["Si", 0.1304, 0.8758, 0.3972], ["Si", 0.3765, 0.624, 0.4038], ["Si", 0.6317, 0.3753, 0.3928], ["Si", 0.8896, 0.1257, 0.387], ["Si", 0.6184, 0.8734, 0.3964], ["Si", 0.869, 0.6313, 0.3991], ["Si", 0.0115, 0.2607, 0.3497], ["Si", 0.2519, 0.0011, 0.3521], ["Si", 0.0002, 0.751, 0.3541], ["Si", 0.2523, 0.5025, 0.356], ["Si", 0.499, 0.2492, 0.3526], ["Si", 0.7483, 0.9972, 0.3517], ["Si", 0.4951, 0.7457, 0.3534], ["Si", 0.7539, 0.5055, 0.3512], ["Si", 0.125, 0.125, 0.308], ["Si", 0.375, 0.375, 0.308], ["Si", 0.125, 0.625, 0.308], ["Si", 0.375, 0.875, 0.308], ["Si", 0.625, 0.125, 0.308], ["Si", 0.875, 0.375, 0.308], ["Si", 0.625, 0.625, 0.308], ["Si", 0.875, 0.875, 0.308], ["Si", 0.0, 0.0, 0.264], ["Si", 0.25, 0.25, 0.264], ["Si", 0.0, 0.5, 0.264], ["Si", 0.25, 0.75, 0.264], ["Si", 0.5, 0.0, 0.264], ["Si", 0.75, 0.25, 0.264], ["Si", 0.5, 0.5, 0.264], ["Si", 0.75, 0.75, 0.264], ["Si", 0.125, 0.375, 0.22], ["Si", 0.375, 0.125, 0.22], ["Si", 0.125, 0.875, 0.22], ["Si", 0.375, 0.625, 0.22], ["Si", 0.625, 0.375, 0.22], ["Si", 0.875, 0.125, 0.22], ["Si", 0.625, 0.875, 0.22], ["Si", 0.875, 0.625, 0.22], ["Si", 0.0, 0.25, 0.176], ["Si", 0.25, 0.0, 0.176], ["Si", 0.0, 0.75, 0.176], ["Si", 0.25, 0.5, 0.176], ["Si", 0.5, 0.25, 0.176], ["Si", 0.75, 0.0, 0.176], ["Si", 0.5, 0.75, 0.176], ["Si", 0.75, 0.5, 0.176], ["Si", 0.125, 0.125, 0.132], ["Si", 0.375, 0.375, 0.132], ["Si", 0.125, 0.625, 0.132], ["Si", 0.375, 0.875, 0.132], ["Si", 0.625, 0.125, 0.132], ["Si", 0.875, 0.375, 0.132], ["Si", 0.625, 0.625, 0.132], ["Si", 0.875, 0.875, 0.132], ["Si", 0.001, 0.0004, 0.086], ["Si", 0.249, 0.2519, 0.0885], ["Si", 0.0015, 0.4989, 0.0863], ["Si", 0.2489, 0.7507, 0.0854], ["Si", 0.4995, 0.0017, 0.0879], ["Si", 0.7497, 0.249, 0.0847], ["Si", 0.4989, 0.4992, 0.086], ["Si", 0.7551, 0.7455, 0.0906], ["Si", 0.1259, 0.3716, 0.042], ["Si", 0.3761, 0.1317, 0.0444], ["Si", 0.1309, 0.8815, 0.0396], ["Si", 0.3689, 0.621, 0.0404], ["Si", 0.6255, 0.3761, 0.0395], ["Si", 0.8738, 0.1209, 0.0393], ["Si", 0.6283, 0.8678, 0.0491], ["Si", 0.8806, 0.6318, 0.0436], ["Si", 0.0261, 0.225, 0.9971], ["Si", 0.2433, 0.03, 0.9963], ["Si", 0.9843, 0.775, 0.997], ["Si", 0.2619, 0.4757, 0.9941], ["Si", 0.4734, 0.272, 0.9966], ["Si", 0.7633, 0.9628, 0.0012], ["Si", 0.5221, 0.7322, 0.0036], ["Si", 0.7341, 0.5312, 0.0008], ["O", 0.0377, 0.2467, 0.752], ["Hf", 0.5565, 0.2721, 0.8844], ["Hf", 0.1571, 0.128, 0.717], ["O", 0.6104, 0.1953, 0.6197], ["Ba", 0.7952, 0.9321, 0.8817], ["O", 0.7891, 0.8982, 0.7239], ["O", 0.3552, 0.6948, 0.7465], ["O", 0.8172, 0.6326, 0.7064], ["O", 0.2627, 0.9601, 0.7068], ["O", 0.9876, 0.547, 0.489], ["O", 0.8189, 0.7717, 0.8096], ["O", 0.1065, 0.2354, 0.6701], ["O", 0.3797, 0.7347, 0.654], ["Hf", 0.5815, 0.2654, 0.6824], ["Hf", 0.9448, 0.6235, 0.8227], ["O", 0.4508, 0.9549, 0.6193], ["Hf", 0.0934, 0.3693, 0.6185], ["O", 0.9088, 0.1425, 0.8702], ["Hf", 0.391, 0.8919, 0.7576], ["Hf", 0.9841, 0.5903, 0.7202], ["O", 0.5594, 0.4444, 0.658], ["Hf", 0.7149, 0.5203, 0.8965], ["O", 0.0822, 0.5448, 0.5891], ["O", 0.2002, 0.517, 0.9489], ["O", 0.2494, 0.3149, 0.5881], ["O", 0.4669, 0.0664, 0.7727], ["O", 0.6513, 0.7009, 0.8826], ["Hf", 0.643, 0.6888, 0.8085], ["O", 0.9794, 0.7481, 0.5508], ["O", 0.2477, 0.0605, 0.611], ["Ba", 0.7808, 0.5676, 0.5444], ["Hf", 0.3015, 0.6371, 0.8094], ["Hf", 0.6856, 0.402, 0.7736], ["O", 0.6234, 0.6293, 0.9881], ["O", 0.7433, 0.3825, 0.7042], ["O", 0.7398, 0.8112, 0.4875], ["O", 0.5589, 0.0395, 0.4856], ["O", 0.714, 0.9255, 0.6348], ["O", 0.1219, 0.1207, 0.4552], ["Hf", 0.7389, 0.5384, 0.6585], ["Hf", 0.4179, 0.2601, 0.7932], ["Hf", 0.5775, 0.2435, 0.5032], ["O", 0.2545, 0.2251, 0.7628], ["O", 0.6776, 0.1186, 0.7078], ["O", 0.3204, 0.0037, 0.9519], ["Hf", 0.8484, 0.9939, 0.6702], ["O", 0.2872, 0.8318, 0.8061], ["Ba", 0.0556, 0.0262, 0.56], ["O", 0.2793, 0.6861, 0.8826], ["O", 0.1286, 0.1208, 0.9823], ["O", 0.8736, 0.8725, 0.981], ["O", 0.4704, 0.6445, 0.8337], ["O", 0.9332, 0.9898, 0.4775], ["O", 0.7966, 0.0238, 0.7962], ["O", 0.7916, 0.069, 0.5522], ["O", 0.5903, 0.3229, 0.8218], ["Hf", 0.9348, 0.3169, 0.892], ["O", 0.9574, 0.4858, 0.7736], ["O", 0.6065, 0.6652, 0.6339], ["O", 0.9596, 0.5107, 0.884], ["Hf", 0.783, 0.2415, 0.5925], ["O", 0.1973, 0.7513, 0.489], ["O", 0.5018, 0.4056, 0.4821], ["O", 0.8569, 0.1769, 0.6548], ["O", 0.5302, 0.897, 0.7099], ["Hf", 0.4156, 0.1458, 0.6097], ["O", 0.2947, 0.4984, 0.6535], ["Hf", 0.9273, 0.8923, 0.7689], ["Hf", 0.9373, 0.1611, 0.8064], ["Hf", 0.276, 0.8998, 0.6395], ["Hf", 0.3362, 0.3824, 0.5366], ["O", 0.9762, 0.2716, 0.5845], ["O", 0.0145, 0.7274, 0.7661], ["O", 0.235, 0.5068, 0.5116], ["O", 0.4828, 0.7977, 0.9578], ["O", 0.0463, 0.7217, 0.9534], ["O", 0.6741, 0.9852, 0.9596], ["Hf", 0.1087, 0.621, 0.904], ["Hf", 0.0059, 0.7321, 0.6147], ["O", 0.5496, 0.4594, 0.9037], ["O", 0.0396, 0.0055, 0.8031], ["O", 0.9931, 0.026, 0.7183], ["O", 0.4566, 0.2189, 0.5494], ["O", 0.6296, 0.6116, 0.4596], ["O", 0.9713, 0.91, 0.6329], ["Hf", 0.758, 0.9983, 0.4972], ["O", 0.8485, 0.6448, 0.6202], ["O", 0.182, 0.8071, 0.5978], ["O", 0.8708, 0.3704, 0.4515], ["O", 0.3983, 0.2252, 0.8561], ["O", 0.3697, 0.3744, 0.9834], ["O", 0.9749, 0.4382, 0.6759], ["O", 0.2923, 0.2627, 0.4868], ["O", 0.135, 0.5585, 0.8271], ["Hf", 0.463, 0.7211, 0.8956], ["O", 0.451, 0.8932, 0.8833], ["O", 0.8183, 0.266, 0.77], ["O", 0.0201, 0.7476, 0.8653], ["O", 0.765, 0.5373, 0.8302], ["O", 0.7316, 0.1721, 0.467], ["O", 0.3807, 0.8831, 0.4574], ["O", 0.0975, 0.6935, 0.6766], ["Hf", 0.1103, 0.6298, 0.5278], ["O", 0.5352, 0.3201, 0.7441], ["Hf", 0.4507, 0.5549, 0.6261], ["Hf", 0.5063, 0.0076, 0.9321], ["Hf", 0.6472, 0.0016, 0.7556], ["O", 0.6012, 0.0907, 0.8858], ["O", 0.7956, 0.5037, 0.9543], ["Hf", 0.2592, 0.6261, 0.6959], ["O", 0.323, 0.4348, 0.7991], ["O", 0.0434, 0.3048, 0.8354], ["O", 0.9826, 0.2847, 0.9518], ["O", 0.4108, 0.2091, 0.6682], ["O", 0.7039, 0.3135, 0.5373], ["O", 0.626, 0.5714, 0.7619], ["O", 0.7747, 0.413, 0.6121], ["Ba", 0.1977, 0.9443, 0.869], ["Hf", 0.9059, 0.287, 0.7056], ["O", 0.4524, 0.5001, 0.5671], ["Hf", 0.5675, 0.8419, 0.6515], ["Hf", 0.1415, 0.3921, 0.7864], ["O", 0.5664, 0.848, 0.7877], ["O", 0.5082, 0.2021, 0.951], ["O", 0.1674, 0.5146, 0.7354], ["O", 0.7546, 0.3352, 0.8883]]}, "structure_after_r2scan": {"lattice_angstrom": [[10.88, 0.0, 0.0], [0.0, 10.88, 0.0], [0.0, 0.0, 30.904]], "sites_fractional": [["Si", 0.0175, 0.0263, 0.4358], ["Si", 0.2279, 0.2236, 0.4426], ["Si", 0.9678, 0.4812, 0.4417], ["Si", 0.2714, 0.7811, 0.4457], ["Si", 0.4828, 0.9823, 0.4428], ["Si", 0.785, 0.2627, 0.4297], ["Si", 0.5302, 0.5046, 0.4421], ["Si", 0.7137, 0.732, 0.4431], ["Si", 0.1255, 0.3783, 0.4015], ["Si", 0.3738, 0.1244, 0.3982], ["Si", 0.1293, 0.8754, 0.3979], ["Si", 0.3757, 0.6231, 0.4042], ["Si", 0.6303, 0.3744, 0.3934], ["Si", 0.8884, 0.1261, 0.3872], ["Si", 0.6176, 0.8732, 0.3966], ["Si", 0.8685, 0.6306, 0.3995], ["Si", 0.0112, 0.2607, 0.3498], ["Si", 0.251, 0.0001, 0.3522], ["Si", 0.9999, 0.7506, 0.3541], ["Si", 0.2516, 0.5018, 0.3557], ["Si", 0.4984, 0.2483, 0.3526], ["Si", 0.7479, 0.9968, 0.3519], ["Si", 0.4944, 0.7448, 0.3534], ["Si", 0.7534, 0.5047, 0.3513], ["Si", 0.125, 0.125, 0.308], ["Si", 0.375, 0.375, 0.308], ["Si", 0.125, 0.625, 0.308], ["Si", 0.375, 0.875, 0.308], ["Si", 0.625, 0.125, 0.308], ["Si", 0.875, 0.375, 0.308], ["Si", 0.625, 0.625, 0.308], ["Si", 0.875, 0.875, 0.308], ["Si", 0.0, 0.0, 0.264], ["Si", 0.25, 0.25, 0.264], ["Si", 0.0, 0.5, 0.264], ["Si", 0.25, 0.75, 0.264], ["Si", 0.5, 0.0, 0.264], ["Si", 0.75, 0.25, 0.264], ["Si", 0.5, 0.5, 0.264], ["Si", 0.75, 0.75, 0.264], ["Si", 0.125, 0.375, 0.22], ["Si", 0.375, 0.125, 0.22], ["Si", 0.125, 0.875, 0.22], ["Si", 0.375, 0.625, 0.22], ["Si", 0.625, 0.375, 0.22], ["Si", 0.875, 0.125, 0.22], ["Si", 0.625, 0.875, 0.22], ["Si", 0.875, 0.625, 0.22], ["Si", 0.0, 0.25, 0.176], ["Si", 0.25, 0.0, 0.176], ["Si", 0.0, 0.75, 0.176], ["Si", 0.25, 0.5, 0.176], ["Si", 0.5, 0.25, 0.176], ["Si", 0.75, 0.0, 0.176], ["Si", 0.5, 0.75, 0.176], ["Si", 0.75, 0.5, 0.176], ["Si", 0.125, 0.125, 0.132], ["Si", 0.375, 0.375, 0.132], ["Si", 0.125, 0.625, 0.132], ["Si", 0.375, 0.875, 0.132], ["Si", 0.625, 0.125, 0.132], ["Si", 0.875, 0.375, 0.132], ["Si", 0.625, 0.625, 0.132], ["Si", 0.875, 0.875, 0.132], ["Si", 0.0005, 0.0004, 0.0862], ["Si", 0.2484, 0.2524, 0.0888], ["Si", 0.0009, 0.4993, 0.0869], ["Si", 0.2483, 0.7506, 0.0859], ["Si", 0.4992, 0.0019, 0.0885], ["Si", 0.7493, 0.2491, 0.0852], ["Si", 0.4985, 0.499, 0.0862], ["Si", 0.7545, 0.7457, 0.0907], ["Si", 0.1235, 0.3719, 0.0426], ["Si", 0.3763, 0.1314, 0.0453], ["Si", 0.1304, 0.8809, 0.0401], ["Si", 0.3671, 0.6208, 0.041], ["Si", 0.6247, 0.3751, 0.0399], ["Si", 0.872, 0.1208, 0.0398], ["Si", 0.6255, 0.8677, 0.0497], ["Si", 0.8802, 0.6309, 0.044], ["Si", 0.0245, 0.2246, 0.9983], ["Si", 0.2423, 0.0307, 0.998], ["Si", 0.9829, 0.7749, 0.9982], ["Si", 0.2597, 0.4753, 0.9955], ["Si", 0.4709, 0.2724, 0.9977], ["Si", 0.7615, 0.962, 0.0026], ["Si", 0.5207, 0.7314, 0.0047], ["Si", 0.7326, 0.5309, 0.002], ["O", 0.0338, 0.2465, 0.7526], ["Hf", 0.5554, 0.2715, 0.8847], ["Hf", 0.1544, 0.1283, 0.7181], ["O", 0.6089, 0.1971, 0.6201], ["Ba", 0.7954, 0.93, 0.8833], ["O", 0.786, 0.897, 0.7244], ["O", 0.3509, 0.6952, 0.7473], ["O", 0.8155, 0.6294, 0.7068], ["O", 0.2595, 0.961, 0.7079], ["O", 0.9865, 0.5451, 0.4893], ["O", 0.8151, 0.7717, 0.8105], ["O", 0.1078, 0.2343, 0.6707], ["O", 0.3764, 0.7345, 0.6548], ["Hf", 0.5783, 0.2648, 0.6823], ["Hf", 0.9408, 0.6233, 0.8233], ["O", 0.4471, 0.957, 0.6197], ["Hf", 0.0951, 0.3673, 0.6195], ["O", 0.9057, 0.1417, 0.8711], ["Hf", 0.3886, 0.8918, 0.7585], ["Hf", 0.9822, 0.588, 0.7207], ["O", 0.5568, 0.4445, 0.6586], ["Hf", 0.7123, 0.52, 0.8973], ["O", 0.0838, 0.5444, 0.5903], ["O", 0.1969, 0.5179, 0.9505], ["O", 0.253, 0.311, 0.589], ["O", 0.4652, 0.0671, 0.7733], ["O", 0.6478, 0.7005, 0.8834], ["Hf", 0.6391, 0.6883, 0.8091], ["O", 0.9791, 0.7453, 0.5514], ["O", 0.243, 0.0604, 0.6118], ["Ba", 0.7778, 0.5661, 0.5438], ["Hf", 0.2983, 0.6365, 0.8099], ["Hf", 0.6816, 0.4025, 0.7734], ["O", 0.6229, 0.6295, 0.9894], ["O", 0.741, 0.3819, 0.7045], ["O", 0.7402, 0.8093, 0.488], ["O", 0.5575, 0.0385, 0.4859], ["O", 0.7094, 0.9262, 0.6359], ["O", 0.1207, 0.1212, 0.4564], ["Hf", 0.7359, 0.5384, 0.6584], ["Hf", 0.4157, 0.2609, 0.7937], ["Hf", 0.5755, 0.2428, 0.5021], ["O", 0.2509, 0.2245, 0.7644], ["O", 0.6762, 0.1194, 0.7085], ["O", 0.319, 0.0032, 0.9536], ["Hf", 0.8455, 0.9923, 0.6707], ["O", 0.2847, 0.832, 0.8071], ["Ba", 0.054, 0.0209, 0.5595], ["O", 0.2755, 0.6867, 0.8833], ["O", 0.1286, 0.1222, 0.9839], ["O", 0.8719, 0.8721, 0.9825], ["O", 0.4668, 0.6449, 0.8344], ["O", 0.9315, 0.9887, 0.4774], ["O", 0.7929, 0.0228, 0.7968], ["O", 0.7928, 0.0672, 0.5524], ["O", 0.5878, 0.3236, 0.8221], ["Hf", 0.9324, 0.3158, 0.893], ["O", 0.955, 0.4851, 0.7745], ["O", 0.6041, 0.6661, 0.6341], ["O", 0.9559, 0.5101, 0.8848], ["Hf", 0.7807, 0.2406, 0.5924], ["O", 0.1973, 0.7486, 0.4894], ["O", 0.5005, 0.4078, 0.483], ["O", 0.8545, 0.1746, 0.6546], ["O", 0.5273, 0.8968, 0.7101], ["Hf", 0.4099, 0.1479, 0.6095], ["O", 0.2942, 0.4963, 0.6549], ["Hf", 0.9229, 0.8922, 0.7695], ["Hf", 0.9326, 0.161, 0.8072], ["Hf", 0.2732, 0.9012, 0.6404], ["Hf", 0.3372, 0.3808, 0.5367], ["O", 0.9764, 0.2725, 0.5862], ["O", 0.0092, 0.7267, 0.7666], ["O", 0.2325, 0.5021, 0.512], ["O", 0.4803, 0.7955, 0.9587], ["O", 0.0438, 0.7231, 0.954], ["O", 0.6729, 0.9852, 0.9607], ["Hf", 0.1052, 0.62, 0.9049], ["Hf", 0.0047, 0.7287, 0.6149], ["O", 0.5485, 0.4567, 0.9052], ["O", 0.0355, 0.0057, 0.8038], ["O", 0.9885, 0.0278, 0.719], ["O", 0.4583, 0.2182, 0.5494], ["O", 0.6288, 0.6114, 0.4603], ["O", 0.9676, 0.9062, 0.6338], ["Hf", 0.7571, 0.997, 0.4974], ["O", 0.8465, 0.6425, 0.6201], ["O", 0.1801, 0.8083, 0.5988], ["O", 0.8699, 0.3688, 0.4528], ["O", 0.3969, 0.2248, 0.8566], ["O", 0.368, 0.3749, 0.9843], ["O", 0.9744, 0.4343, 0.6768], ["O", 0.2946, 0.2612, 0.4867], ["O", 0.1316, 0.5583, 0.828], ["Hf", 0.4592, 0.7229, 0.8962], ["O", 0.4476, 0.8947, 0.8843], ["O", 0.8137, 0.2656, 0.7707], ["O", 0.0156, 0.7473, 0.8663], ["O", 0.7609, 0.5376, 0.8305], ["O", 0.7325, 0.1705, 0.4679], ["O", 0.3795, 0.8821, 0.459], ["O", 0.0947, 0.6904, 0.6773], ["Hf", 0.1096, 0.6267, 0.5277], ["O", 0.5318, 0.3202, 0.7442], ["Hf", 0.4487, 0.5557, 0.6269], ["Hf", 0.5048, 0.0089, 0.9334], ["Hf", 0.6442, 0.0011, 0.7558], ["O", 0.601, 0.0906, 0.887], ["O", 0.7928, 0.5038, 0.9552], ["Hf", 0.2567, 0.6247, 0.6965], ["O", 0.3204, 0.4342, 0.8004], ["O", 0.0398, 0.3045, 0.8362], ["O", 0.9792, 0.2829, 0.9528], ["O", 0.4084, 0.2073, 0.6686], ["O", 0.7006, 0.3114, 0.5374], ["O", 0.6211, 0.5721, 0.7623], ["O", 0.7712, 0.4114, 0.6124], ["Ba", 0.1945, 0.9417, 0.8702], ["Hf", 0.9012, 0.2841, 0.7059], ["O", 0.4492, 0.5009, 0.5682], ["Hf", 0.5627, 0.8428, 0.6515], ["Hf", 0.1383, 0.3911, 0.7873], ["O", 0.563, 0.8476, 0.7881], ["O", 0.5059, 0.2024, 0.952], ["O", 0.1664, 0.5147, 0.7369], ["O", 0.7529, 0.3352, 0.8885]]}, "definitions": "The barrier for holes is the channel's valence edge less the insulator's, and that for electrons is the insulator's conduction edge less the channel's. By our own rule, the glass's valence edge passes over one filled level for every 20 anions, which in oxides usually puts it 0.2 to 0.7 eV under the highest, and with nitrogen can put it further. Its conduction edge passes over up to as many empty levels that are spread over fewer than ten atoms.", "run_times": ["r²SCAN and HSE06 on the channel's crystal in our DFT code (8 atoms): 26 s on 16 vCPUs (Intel Xeon).", "melt, quench and vibrations of the glass with PET-MAD, 6 runs (99 atoms): 970 to 2,578 s each on 4 vCPUs (AMD EPYC, Intel Xeon).", "r²SCAN relaxation of the glass in our DFT code, 6 runs (99 atoms): 268 to 733 s each on 16 vCPUs (Intel Xeon).", "levels of the glass in our DFT code, once with HSE06 and twice with dielectric-dependent PBE0, 6 runs (99 atoms): 452 to 945 s each on 16 vCPUs (AMD EPYC, Intel Xeon).", "melt and quench of the insulator on the channel with PET-MAD, 10 runs (214 atoms): 519 to 1,431 s each on 16 vCPUs (AMD EPYC, Intel Xeon).", "r²SCAN relaxation of the stack in our DFT code, 10 runs (214 atoms): 172 to 521 s each on 16 vCPUs (AMD EPYC, Intel Xeon)."]}